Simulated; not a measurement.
{"material": "amorphous Si₅₈Al₃₂B₁₀ oxide", "nominal_atomic_percent": {"Al": 11.47, "B": 3.58, "O": 64.16, "Si": 20.79}, "how_its_cells_were_made": "The learned potential PET-MAD-S 1.6 cooled 6 melts of about 101 atoms (starting temperature 4300 to 4500 K) at 120 K/ps, with its pressure corrected to DFT's, to 45% of their starting temperature, and then to 300 K in a few ps. VASP, in r²SCAN+rVV10 without spin, then relaxed each glass's atoms and volume at 0 K. Springs kept the hot anions from pairing. So fast a quench leaves more disorder than a real glass has, and the composition may really crystallise or unmix.", "cell": "Number 1 of 6. One cell's values scatter about the glass's.", "atoms_in_the_cell": {"Al": 12, "B": 4, "O": 66, "Si": 21}, "structure": {"method": "A learned potential's quench, last relaxed in r²SCAN+rVV10 by our DFT code.", "cubic_cell_side_angstrom": 11.107, "positions_angstrom": {"Al": [[4.11, 8.05, 10.18], [0.24, 5.5, 3.65], [10.12, 2.36, 11.05], [7.09, 7.08, 5.47], [1.72, 8.12, 7.77], [8.32, 2.3, 1.95], [5.57, 4.42, 5.68], [9.91, 7.95, 9.53], [3.26, 8.72, 1.7], [4.46, 9.59, 8.13], [2.44, 2.99, 10.87], [5.83, 5.52, 11.08]], "B": [[5.23, 8.19, 3.52], [3.29, 2.39, 8.61], [5.42, 9.5, 5.58], [1.08, 10.68, 7.38]], "O": [[3.54, 3.69, 3.07], [3.16, 4.38, 0.5], [1.3, 9.4, 2.28], [1.62, 0.27, 6.31], [4.83, 8.72, 0.63], [8.9, 10.44, 5.91], [4.17, 5.42, 5.55], [5.73, 8.27, 4.84], [0.03, 4.52, 8.71], [2.56, 7.34, 6.52], [9.93, 9.45, 1.74], [1.01, 0.21, 8.62], [3.41, 1.96, 7.37], [6.29, 10.54, 5.38], [8.55, 3.43, 5.8], [8.16, 0.59, 1.8], [8.58, 7.85, 5.24], [4.58, 1.25, 2.96], [3.0, 1.86, 0.92], [5.53, 8.44, 9.08], [1.52, 5.67, 10.49], [6.46, 4.3, 10.08], [7.03, 9.88, 7.71], [5.38, 2.95, 4.78], [7.4, 9.37, 1.0], [6.14, 7.69, 2.64], [8.31, 8.01, 9.01], [7.45, 1.32, 6.91], [4.23, 6.28, 10.47], [6.76, 6.94, 0.18], [10.07, 2.29, 1.76], [6.64, 7.23, 7.11], [0.98, 2.77, 6.73], [4.42, 9.53, 6.43], [8.43, 2.94, 0.09], [10.61, 9.2, 4.23], [10.05, 6.41, 10.4], [1.08, 1.12, 2.49], [6.28, 3.77, 7.12], [2.58, 7.86, 0.26], [0.1, 7.06, 2.72], [7.03, 5.36, 4.9], [8.13, 9.75, 3.53], [1.04, 11.02, 0.11], [2.84, 2.01, 4.83], [0.73, 2.89, 0.33], [6.68, 1.69, 9.66], [5.47, 4.83, 1.56], [2.29, 4.95, 7.31], [1.51, 5.59, 4.83], [0.4, 7.2, 8.6], [2.13, 3.08, 9.06], [5.26, 0.68, 0.42], [3.15, 10.6, 1.58], [7.91, 3.4, 3.19], [10.53, 9.49, 9.88], [9.69, 5.15, 4.16], [4.7, 11.04, 9.01], [3.16, 6.19, 1.93], [0.74, 9.41, 7.22], [8.39, 3.2, 8.51], [0.74, 3.97, 2.8], [3.06, 8.72, 8.85], [10.12, 1.02, 10.03], [4.0, 8.62, 3.27], [4.1, 2.28, 9.7]], "Si": [[1.24, 3.9, 7.84], [0.52, 2.63, 2.03], [4.13, 2.47, 3.96], [8.43, 10.13, 2.0], [7.45, 3.1, 9.84], [3.94, 4.72, 1.95], [9.08, 9.29, 4.77], [8.36, 4.33, 4.44], [6.34, 8.17, 1.08], [5.25, 1.06, 9.94], [0.07, 10.92, 9.9], [10.97, 8.63, 2.75], [4.09, 0.87, 1.49], [7.45, 10.88, 6.5], [2.79, 6.16, 0.27], [2.65, 5.86, 5.93], [1.49, 10.91, 1.63], [0.21, 5.91, 9.59], [6.97, 8.31, 8.25], [7.65, 2.93, 7.06], [2.18, 1.75, 6.26]]}}, "density": {"method": "The volume that VASP's r²SCAN+rVV10 gave after the learned potential's quench.", "known_error": "It was 4% from the measured density (root mean square) in 45 oxide glasses and dense films.", "g_per_cm3": 2.44}, "thermal_conductivity": {"method": "Calculated by the harmonic theory of Allen and Feldman, in r²SCAN+rVV10 without spin, by our plane-wave PAW DFT code. That relaxed the cell's atoms again at its volume, to 0.003 eV/Å, and found its force constants by perturbation theory, at 500 eV and Γ. They were interpolated to 4×4×4 wavevectors, with the long-ranged forces of the Born charges. A mode's diffusivity sums its couplings to the others by the heat flux, and we gave that sum's delta function a Gaussian's standard deviation of 1.5 meV, which is four spacings of the lower half of the modes. The modes have Bose–Einstein statistics, and the structure is frozen at every temperature. Anharmonicity, the long free paths of sound waves, any electrons' heat and a film's interfaces are left out.", "known_error": "It usually reads low, and it failed its check on films. For about 55 bulk oxide glasses at room temperature, it gave a median 0.8 of the measured value, and 0.65 to 1.1 for eight in ten. About a quarter of those were measured as diffusivities, which we multiplied by our own heat capacities. For 19 oxide and nitride films the median was 0.8 too, but that range was 0.5 to 1.6, and it predicted the changes between one laboratory's films no better than assuming none. In–Zn and In–Ga–Zn oxides read 0.45 to 0.75, and no oxide of Hf or Zr could be checked. Other temperatures are nearly unchecked, and the cold values can be much lower still, as Si₃N₄'s was at 100 K.", "at_300_k_w_per_m_k": 0.89, "along_x_y_and_z_at_300_k_w_per_m_k": [0.768, 0.977, 0.926], "by_temperature_w_per_m_k": {"100 K": 0.431, "150 K": 0.605, "200 K": 0.73, "250 K": 0.821, "300 K": 0.89, "400 K": 0.985, "500 K": 1.04, "600 K": 1.08}}, "dielectric_response": {"method": "Perturbation theory in r²SCAN+rVV10 by our DFT code, on a shifted 2×2×2 mesh, with the ions' part from the harmonic modes at Γ. One soft mode can dominate that part in a cell.", "known_error": "These weren't themselves checked against measurements. In 356 oxide cells both constants were a median 2% above those of a method in VASP, whose static constant erred by about 25% against measured oxides. That one was 1.6 to 1.8 times too high for five of nine films with much La or Zr, and only 0.4 to 0.6 of the four highest measured constants, those of Nb₂O₅, SrTa₂O₆, LaLuO₃ and a bismuth borate.", "electronic_dielectric_constant": 2.33, "static_dielectric_constant": 4.86, "mean_born_charges_e": {"Al": 2.73, "B": 2.08, "O": -1.62, "Si": 3.14}}, "run_times": ["r²SCAN+rVV10 relaxation, perturbation theory with a field and Allen–Feldman sums in our DFT code (103 atoms): 391 s on 16 vCPUs (AMD EPYC)."]}